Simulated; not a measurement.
{"formula": "VCoPd", "space_group": "C2/m", "property": "altermagnetism and spin splitting", "method": {"name": "r²SCAN", "program": "dft", "known_error": "Its classing of a given order agreed with a second analysis for all 137 antiferromagnets in our tests, so it is as sure as the calculated order and structure."}, "notes": ["The remaining notes are on the crystal's structure and ground state.", "r²SCAN puts the magnetic metals Cr, Fe and Co too low in energy beside many of their compounds, so one that has been made can seem unstable, most of all where that element is among its competing phases.", "r²SCAN can give a metal moments that are too large, or that the real one lacks, and can choose the wrong order."], "structure": {"cell": {"a": 8.938, "b": 2.851, "c": 6.475, "beta": 110.31}, "sites": [["V", "4i", 0.0208, 0, 0.2396], ["Co", "4i", 0.3471, 0, 0.9603], ["Pd", "4i", 0.3337, 0, 0.3895]], "relaxed_in": "r²SCAN", "starting_structure": "a calculated one from the Alexandria database"}, "values": {"is_altermagnet": false, "largest_spin_moment_within_a_sphere_μB": 1.59}, "ground_state": {"method": "r²SCAN", "program": "dft", "energy_above_hull_meV_per_atom": 45, "magnetic_order": "antiferromagnetic"}, "notes_on_the_results": {"notes": ["In the calculated order, spins are parallel out to 2.43 Å, and opposed in all of the Co–Co pairs at 2.60 Å and in none at 2.85 Å. The real crystal's pattern can be another.", "It isn't an altermagnet, since a translation takes one spin's atoms to the other's, which makes the two spins' bands the same at every k-point. None of the orders that were searched is one."]}}